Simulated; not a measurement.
{"material": "amorphous SiO₂/largely crystalline HfO₂ with an oxide layer of 50% Ta and 50% Y", "family": "dipole layers between amorphous silica and largely crystalline hafnia", "design": {"dopant": "Y", "codopant": "Ta", "share": 50}, "added_cations_1e14_per_cm2": {"Ta": 3.63, "Y": 3.63}, "method": "Learned potentials made this structure. NEP89 quenched the two films, and PET-MAD relaxed them, and then, with every mass set to 25 u, melted the middle of the stack at 5000 K, held it at 3200 K for 4.5 ps, cooled it to 1400 K in 9 ps and then to 100 K, and relaxed it. r²SCAN at 500 eV (PAW, Γ point, dipole correction) then relaxed it for up to 12 steps, towards 0.12 eV/Å. Atoms tagged 0 stayed where the potentials put them, and those tagged 2 moved as one body. The undoped stacks' and crystalline oxides' values were calculated beforehand in the DFT code, with the same PAW files. A threshold shift is the vacuum step of a blank, which is the same stack with a layer of HfO₂, less this stack's.", "check_against_measurements": "This method missed its check: for six elements, differences between mean shifts were 0.32 V off, where 0.25 was allowed and predicting no change gives 0.44. That supports a large change's direction, and not its size. The other quantities are unchecked. Measured with Y alone, in other stacks: −0.14 V for 0.1 nm of its oxide, and −0.22 V for 0.7 nm (Zheng et al., IEEE Transactions on Electron Devices, 2022).", "limits": "There is no silicon channel, gate metal or fixed charge, and the layer was put at the interface by hand. The potentials have no explicit long-range electrostatics. PET-MAD's energies favour large dipoles more than r²SCAN's do, so it probably exaggerates differences between layers. The slab's free faces can set its gap. The melt's height is fixed by an assumed volume for each oxide, which the added thickness mostly repeats.", "note": "This is one small glass. Its step scatters from glass to glass by 0.6 to 1.2 V, depending on the layer, so only the mean of many is a prediction. A state's shares are as the DFT code divides it among the atoms, and another division would give other shares.", "zero_of_the_shifts": "The blank only adds HfO₂ to HfO₂, which should shift nothing, yet its vacuum step lies 0.26 ± 0.05 V from that of the stack with no layer, for an unknown cause. So the zero of these shifts is unsure by about that much, and those from the blank were mostly more negative than the measured ones. This layer's mean shift is negative from the blank and positive from the stack with no layer, so the calculation doesn't show which way it moves a threshold.", "threshold_shift_of_all_cells_V": {"mean": -0.255, "standard_error": 0.076, "cells": 125, "mean_from_the_stack_with_no_layer": 0.014}, "r2SCAN": {"vacuum_step_hafnia_less_silica_eV": -1.981, "slab_gap_eV": 4.033, "highest_filled_state_shares": {"O": 0.96, "Si": 0.03, "Hf": 0.0, "Y": 0.01, "Ta": 0.0}, "lowest_empty_state_shares": {"O": 0.39, "Si": 0.0, "Hf": 0.53, "Y": 0.0, "Ta": 0.08}, "threshold_shift_V": 0.285, "largest_force_left_eV_per_angstrom": 0.307, "dopants": {"Ta": {"effective_coordination_number": 4.66, "oxygen_bond_angstrom": 1.914, "share_of_its_oxygens_on_Si": 0.17, "share_of_its_oxygens_on_Hf": 0.56}, "Y": {"effective_coordination_number": 5.58, "oxygen_bond_angstrom": 2.265, "share_of_its_oxygens_on_Si": 0.3, "share_of_its_oxygens_on_Hf": 0.65}}, "Si_O_Si_bridges": 44, "oxygens_on_one_Si": 8, "O_O_bonds": 0}, "structure_from_the_learned_potentials": {"cell_angstrom": [10.5, 10.5, 29.0], "elements": "O O O O O Si Si O O O O O O O Si O O Si O O O Si Si Si Si O O Si O O O Si O Si O O O O O O O Si O O O Si O Si O O Si Si O O Si O Si O O Si Si O O O Si O Si O O Si O Si O O O O Hf Hf O Hf Hf O O O O O O O O Hf O O Hf Hf O Hf O Hf Hf O O O Hf O Hf Hf O Hf O Hf O O O O Hf O Hf Hf O Hf O Hf O Hf O O O O O O O O O O O O O O O Hf Hf Hf O O O O Y O O Y Y O O O O O Ta O Ta O O O Ta Ta O O Y O", "tags": "000100001100000111100001011101001111100100100110101111101101001110011110211212212211111222212122211111211222112122121222111211122212112221212112111111111111111111111111", "positions_angstrom": [[8.595, 2.858, 5.009], [7.49, 2.323, 7.32], [4.572, 2.184, 7.604], [5.106, 6.46, 11.408], [8.938, 7.068, 8.261], [7.246, 3.088, 5.911], [4.482, 1.883, 6.015], [7.182, 4.684, 6.193], [6.942, 3.399, 11.227], [3.378, 0.399, 9.557], [0.291, 10.341, 7.674], [3.583, 8.041, 5.558], [9.866, 8.601, 5.968], [5.073, 6.066, 6.122], [10.054, 2.414, 5.612], [9.463, 3.601, 11.919], [2.483, 6.689, 11.564], [4.238, 1.734, 9.165], [3.364, 2.777, 10.05], [5.875, 2.416, 5.331], [7.478, 7.368, 6.159], [3.532, 6.531, 6.162], [8.811, 2.454, 8.242], [4.603, 9.252, 13.738], [6.568, 6.095, 6.696], [8.783, 3.656, 9.278], [1.883, 8.558, 9.879], [3.327, 2.848, 11.704], [2.935, 6.519, 7.682], [3.549, 5.209, 9.66], [10.207, 0.818, 5.274], [3.209, 9.513, 6.145], [1.981, 2.322, 12.353], [9.896, 8.922, 11.616], [0.558, 9.706, 12.456], [2.98, 9.277, 13.567], [8.999, 1.142, 9.14], [2.65, 5.409, 5.348], [6.499, 6.269, 8.317], [5.726, 1.582, 9.789], [4.184, 0.282, 5.77], [2.167, 3.931, 5.889], [1.09, 5.957, 9.428], [8.343, 9.506, 7.786], [10.048, 2.59, 7.222], [7.709, 6.688, 9.357], [3.58, 4.401, 12.149], [9.527, 10.202, 8.684], [8.145, 5.657, 10.518], [0.786, 3.398, 5.186], [3.705, 5.674, 11.203], [1.365, 9.589, 13.877], [9.744, 9.52, 10.127], [7.257, 9.594, 15.333], [1.33, 7.156, 10.528], [2.064, 4.099, 7.523], [3.215, 9.315, 9.33], [8.556, 9.048, 12.553], [1.741, 9.798, 5.55], [8.394, 4.054, 10.818], [8.673, 8.107, 6.992], [3.147, 9.31, 7.748], [4.505, 8.594, 9.982], [4.72, 2.118, 12.154], [5.577, 7.952, 10.993], [3.262, 2.797, 5.484], [2.335, 5.307, 8.594], [7.029, 7.908, 10.26], [6.951, 0.822, 11.973], [6.101, 2.022, 11.307], [1.147, 3.736, 17.741], [0.245, 10.005, 6.084], [4.081, 2.756, 23.924], [5.442, 2.688, 20.392], [0.93, 8.349, 14.865], [1.64, 2.756, 23.984], [9.741, 1.09, 19.63], [2.789, 4.505, 23.559], [9.289, 8.005, 21.97], [10.13, 7.91, 16.568], [0.201, 6.254, 22.46], [9.33, 9.76, 23.92], [5.0, 6.289, 20.298], [2.781, 3.034, 20.027], [9.68, 7.913, 18.653], [5.544, 9.819, 20.358], [2.904, 5.584, 15.831], [9.329, 2.759, 23.923], [6.888, 2.757, 23.977], [2.788, 1.005, 23.558], [6.569, 1.008, 22.159], [8.01, 2.342, 19.873], [8.035, 4.507, 23.551], [1.161, 4.376, 19.708], [1.64, 9.753, 23.983], [0.202, 2.757, 22.454], [9.292, 1.013, 21.966], [1.2, 0.919, 16.613], [2.959, 0.943, 19.905], [1.44, 7.748, 17.648], [2.786, 10.234, 16.401], [2.714, 2.442, 16.207], [2.788, 8.004, 23.56], [4.357, 0.956, 18.615], [1.104, 8.134, 19.566], [5.45, 6.257, 22.45], [6.565, 4.508, 22.16], [8.036, 8.006, 23.552], [6.694, 8.138, 18.578], [6.417, 1.046, 19.457], [4.041, 1.008, 21.972], [6.59, 1.105, 17.461], [6.889, 6.258, 23.976], [4.082, 9.76, 23.93], [8.222, 8.197, 19.896], [4.04, 8.011, 21.973], [4.708, 8.162, 19.535], [8.038, 1.008, 23.55], [1.317, 1.006, 22.168], [0.204, 9.755, 22.453], [0.758, 6.278, 20.361], [8.117, 4.429, 20.027], [1.369, 0.858, 18.733], [5.451, 2.757, 22.451], [8.104, 10.303, 19.576], [9.741, 1.852, 17.746], [0.146, 2.769, 20.417], [1.315, 4.508, 22.173], [1.642, 6.254, 23.991], [4.084, 6.257, 23.927], [0.099, 9.725, 20.366], [6.889, 9.758, 23.978], [5.566, 3.039, 15.544], [2.873, 9.156, 19.782], [9.286, 4.513, 21.968], [4.037, 4.511, 21.97], [9.33, 6.256, 23.932], [6.019, 5.92, 16.18], [1.317, 8.001, 22.171], [6.393, 7.906, 16.502], [5.45, 9.758, 22.454], [4.5, 4.375, 19.754], [6.531, 4.515, 18.765], [6.566, 8.008, 22.161], [5.3, 0.158, 14.137], [4.895, 8.196, 14.941], [2.932, 7.897, 16.05], [4.47, 7.979, 17.581], [10.489, 2.805, 15.452], [8.407, 0.894, 16.298], [4.582, 1.159, 16.299], [10.12, 9.976, 16.642], [9.627, 4.61, 18.776], [8.576, 1.023, 14.056], [1.058, 0.538, 14.517], [10.296, 5.7, 16.218], [2.854, 4.208, 16.978], [7.874, 6.333, 20.425], [9.906, 4.03, 16.809], [2.846, 5.248, 18.761], [8.269, 7.433, 16.322], [5.56, 8.829, 12.423], [7.369, 10.251, 13.478], [6.264, 4.208, 16.77], [4.54, 3.707, 17.742], [10.455, 7.42, 11.345], [0.064, 2.254, 13.247], [8.057, 3.645, 16.49]]}, "structure_after_r2SCAN": {"cell_angstrom": [10.5, 10.5, 29.0], "elements": "O O O O O Si Si O O O O O O O Si O O Si O O O Si Si Si Si O O Si O O O Si O Si O O O O O O O Si O O O Si O Si O O Si Si O O Si O Si O O Si Si O O O Si O Si O O Si O Si O O O O Hf Hf O Hf Hf O O O O O O O O Hf O O Hf Hf O Hf O Hf Hf O O O Hf O Hf Hf O Hf O Hf O O O O Hf O Hf Hf O Hf O Hf O Hf O O O O O O O O O O O O O O O Hf Hf Hf O O O O Y O O Y Y O O O O O Ta O Ta O O O Ta Ta O O Y O", "tags": "000100001100000111100001011101001111100100100110101111101101001110011110211212212211111222212122211111211222112122121222111211122212112221212112111111111111111111111111", "positions_angstrom": [[8.595, 2.858, 5.009], [7.49, 2.323, 7.32], [4.572, 2.184, 7.604], [5.205, 6.552, 11.331], [8.938, 7.068, 8.261], [7.246, 3.088, 5.911], [4.482, 1.883, 6.015], [7.182, 4.684, 6.193], [6.996, 3.48, 11.108], [3.483, 0.389, 9.599], [0.291, 10.341, 7.674], [3.583, 8.041, 5.558], [9.866, 8.601, 5.968], [5.073, 6.066, 6.122], [10.054, 2.414, 5.612], [9.557, 3.658, 11.816], [2.563, 6.638, 11.606], [4.396, 1.676, 9.152], [3.653, 2.826, 9.993], [5.875, 2.416, 5.331], [7.478, 7.368, 6.159], [3.532, 6.531, 6.162], [8.811, 2.454, 8.242], [4.968, 9.396, 13.432], [6.568, 6.095, 6.696], [8.822, 3.704, 9.215], [1.984, 8.541, 9.93], [3.588, 2.891, 11.628], [2.935, 6.519, 7.682], [3.562, 5.233, 9.654], [10.207, 0.818, 5.274], [3.209, 9.513, 6.145], [2.191, 2.378, 12.144], [10.07, 8.969, 11.592], [0.808, 9.78, 12.283], [3.357, 9.419, 13.255], [8.998, 1.145, 9.148], [2.65, 5.409, 5.348], [6.499, 6.269, 8.317], [5.899, 1.46, 9.757], [4.184, 0.282, 5.77], [2.167, 3.931, 5.889], [1.114, 5.962, 9.46], [8.343, 9.506, 7.786], [10.048, 2.59, 7.222], [7.741, 6.685, 9.319], [3.875, 4.419, 12.12], [9.527, 10.202, 8.684], [8.207, 5.708, 10.504], [0.786, 3.398, 5.186], [3.831, 5.706, 11.176], [1.76, 9.714, 13.607], [9.807, 9.5, 10.102], [7.38, 9.994, 15.399], [1.422, 7.137, 10.567], [2.064, 4.099, 7.523], [3.275, 9.314, 9.314], [8.787, 9.165, 12.6], [1.741, 9.798, 5.55], [8.464, 4.115, 10.75], [8.673, 8.107, 6.992], [3.147, 9.31, 7.748], [4.611, 8.543, 9.767], [4.929, 2.083, 12.099], [5.692, 8.006, 10.813], [3.262, 2.797, 5.484], [2.335, 5.307, 8.594], [7.154, 7.967, 10.143], [7.351, 1.024, 11.941], [6.296, 2.039, 11.229], [1.918, 3.988, 17.343], [0.245, 10.005, 6.084], [4.909, 2.996, 23.523], [6.208, 2.929, 20.017], [1.427, 8.469, 14.609], [2.468, 2.995, 23.584], [10.55, 1.364, 19.219], [3.617, 4.744, 23.158], [10.117, 8.244, 21.57], [10.731, 8.036, 16.303], [1.029, 6.494, 22.06], [10.158, 9.999, 23.52], [5.759, 6.55, 19.901], [3.577, 3.259, 19.631], [10.31, 8.12, 18.385], [6.548, 9.954, 19.969], [3.606, 5.753, 15.429], [10.157, 2.999, 23.522], [7.716, 2.996, 23.577], [3.616, 1.244, 23.157], [7.397, 1.247, 21.759], [8.818, 2.583, 19.618], [8.863, 4.746, 23.151], [1.948, 4.624, 19.276], [2.468, 9.993, 23.582], [1.03, 2.996, 22.054], [10.12, 1.253, 21.566], [1.914, 1.11, 16.233], [3.697, 1.196, 19.539], [2.102, 7.893, 17.365], [3.459, 10.387, 16.038], [3.468, 2.563, 15.859], [3.616, 8.243, 23.16], [5.162, 1.005, 18.316], [1.779, 8.378, 19.215], [6.279, 6.497, 22.05], [7.393, 4.747, 21.76], [8.864, 8.245, 23.152], [7.348, 8.272, 18.168], [7.19, 1.359, 19.11], [4.869, 1.247, 21.572], [7.299, 1.903, 17.193], [7.717, 6.497, 23.575], [4.91, 9.999, 23.529], [8.785, 8.434, 19.54], [4.868, 8.25, 21.573], [5.406, 8.411, 19.171], [8.866, 1.247, 23.149], [2.145, 1.245, 21.768], [1.032, 9.994, 22.053], [1.537, 6.508, 19.976], [8.878, 4.667, 19.63], [2.123, 1.123, 18.367], [6.279, 2.996, 22.051], [8.881, 10.65, 18.719], [10.482, 2.142, 17.311], [0.978, 3.002, 20.022], [2.143, 4.747, 21.772], [2.47, 6.494, 23.59], [4.912, 6.497, 23.526], [0.817, 10.022, 19.978], [7.718, 9.997, 23.578], [6.195, 3.163, 15.104], [3.584, 9.4, 19.464], [10.114, 4.752, 21.567], [4.866, 4.75, 21.57], [10.158, 6.496, 23.531], [6.718, 5.963, 15.906], [2.145, 8.241, 21.771], [6.898, 7.96, 16.142], [6.278, 9.997, 22.054], [5.293, 4.628, 19.327], [7.296, 4.705, 18.404], [7.395, 8.247, 21.761], [5.668, 0.289, 13.862], [5.395, 8.294, 14.56], [3.484, 8.012, 15.715], [5.068, 8.129, 17.246], [11.362, 3.173, 15.032], [9.023, 0.729, 16.376], [5.306, 1.267, 15.978], [10.909, 10.124, 16.49], [10.391, 4.819, 18.405], [9.024, 1.127, 14.099], [1.505, 0.665, 14.25], [10.946, 5.969, 15.916], [3.621, 4.357, 16.553], [8.613, 6.583, 20.069], [10.636, 4.227, 16.402], [3.642, 5.451, 18.343], [8.854, 7.915, 15.867], [5.784, 9.03, 12.08], [7.72, 10.496, 13.463], [7.005, 4.18, 16.375], [5.268, 3.829, 17.391], [10.565, 7.442, 11.403], [0.325, 2.402, 13.044], [8.832, 3.972, 15.927]]}, "run_times": ["melt and quench of 2 cells with the learned potential PET-MAD, 64 runs (168 atoms): 2,266 to 6,217 s each on 4 vCPUs (AMD EPYC, Intel Xeon).", "r²SCAN relaxation, 128 runs (168 atoms): 132 to 744 s each on 16 vCPUs (AMD EPYC, Intel Xeon).", "HSE06 single point, 4 runs (168 atoms): 416 to 631 s each on 16 vCPUs (AMD EPYC)."]}